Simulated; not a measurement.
{"formula": "FeCo7", "space_group": "P4/mmm", "property": "magnetic ground state among collinear orders", "method": {"name": "r²SCAN", "program": "dft", "known_error": "On metals of V to Ni other than oxides and halides in our tests, it told rightly whether a magnet has a net moment or is an antiferromagnet in 82 of 96, made strong magnets' net moments 14% too large on average, and gave moments to 13 of 22 that have no magnetic order. Its competing phases and elements may have used any of our builds. Put on one zero, their energies agreed within 0.13 meV per atom in nine of ten, but about one magnetic run in fifty ended in another state."}, "notes": ["The moments are spins alone, and a site's is that within a sphere whose radius is about 0.4 of its atom's shortest bond.", "A label such as Co1 counts that element's sites, in the structure's order.", "Moments that are too large can reverse the polarisation's sign, as they do in iron.", "r²SCAN puts the magnetic metals Cr, Fe and Co too low in energy beside many of their compounds, so one that has been made can seem unstable, most of all where that element is among its competing phases.", "In our tests r²SCAN made most magnetic metals' net moments too large, a few by over half. A weak moment can be several times too large, and even a large one may not be real."], "caution": "Some of these results are doubtful; see the notes after them.", "structure": {"cell": {"a": 2.805, "c": 11.254}, "sites": [["Fe", "1a", 0, 0, 0], ["Co", "1b", 0, 0, 0.5], ["Co", "2g", 0, 0, 0.2531], ["Co", "2h", 0.5, 0.5, 0.1261], ["Co", "2h", 0.5, 0.5, 0.3756]], "relaxed_in": "r²SCAN", "starting_structure": "a calculated one from the Alexandria database"}, "values": {"magnetic_order": "ferromagnetic", "kind_of_order_is_decided_in_this_method": true, "net_moment_μB_per_formula_unit": 16.22, "magnetisation_T": 2.13, "site_moments_μB": {"Fe": 2.99, "Co1": 2.02, "Co2": 2.05, "Co3": 1.97, "Co4": 2.06}, "spin_polarisation_at_fermi_level_percent": -70, "list_of_orders": [{"order": "parallel spins", "energy_meV_per_magnetic_atom": 0}, {"order": "spins opposed in none of the Co2–Co4 pairs at 2.42 Å, half of the Co1–Co4 pairs at 2.43 Å, none of the Co3–Fe pairs at 2.44 Å and none of the Co2–Co3 pairs at 2.45 Å", "energy_meV_per_magnetic_atom": 86}, {"order": "spins opposed in none of the Co2–Co4 pairs at 2.42 Å, all of the Co1–Co4 pairs at 2.43 Å, none of the Co3–Fe pairs at 2.44 Å and none of the Co2–Co3 pairs at 2.45 Å", "energy_meV_per_magnetic_atom": 136}, {"order": "spins opposed in all of the Co2–Co4 pairs at 2.42 Å, none of the Co1–Co4 pairs at 2.43 Å, none of the Co3–Fe pairs at 2.44 Å and none of the Co2–Co3 pairs at 2.45 Å", "energy_meV_per_magnetic_atom": 189}, {"order": "Co opposed to Fe (spins opposed in none of the Co2–Co4 pairs at 2.42 Å, none of the Co1–Co4 pairs at 2.43 Å, all of the Co3–Fe pairs at 2.44 Å and none of the Co2–Co3 pairs at 2.45 Å)", "energy_meV_per_magnetic_atom": 217}]}, "ground_state": {"method": "r²SCAN", "program": "dft", "energy_above_hull_meV_per_atom": 1}, "notes_on_the_results": {"notes": ["By their coarse meshes of k-points, the list's energies can be several meV off.", "The polarisation is averaged over about 0.1 eV, and is negative since it favours the minority spin.", "This is the lowest state found from 41 collinear starts. The list's distances and energies, per Fe or Co atom, are from rougher runs with fewer k-points, on the structure relaxed from parallel spins. With the two compared states relaxed and with the full k-points, the best other state lies 74 meV per Fe or Co atom higher. The list leaves out further states, from +173 up."]}}